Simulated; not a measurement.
{"formula": "Sr3Pt3Zn2", "space_group": "Cmcm", "property": "plasma frequency and Fermi velocity", "method": {"name": "r²SCAN", "program": "The DFT code and BoltzTraP2 26.3.1", "known_error": "In our tests on 28 metals, its plasma frequencies missed the measured ones by 13% in the median and were mostly too high, most of all in the magnets Fe and FeSn, at 1.7 and 2.6 times the measured."}, "notes": ["BoltzTraP2 interpolated the bands from 303 irreducible k-points. The sums over the Fermi surface are at 300 K, without spin–orbit coupling. The plasma frequency is Drude's, unscreened. All electrons are taken to have one mean free path λ, which isn't calculated. Correlations that make electrons heavier are left out."], "structure": {"cell": {"a": 4.427, "b": 11.246, "c": 14.85}, "sites": [["Sr", "4c", 0, 0.131, 0.25], ["Sr", "8f", 0, 0.4159, 0.1095], ["Pt", "4c", 0, 0.8203, 0.25], ["Pt", "8f", 0, 0.1125, 0.0392], ["Zn", "8f", 0, 0.2847, 0.5866]], "relaxed_in": "r²SCAN", "starting_structure": "a calculated one from the Alexandria database"}, "values": {"plasma_frequency_eV": 2.97, "rms_fermi_velocity_1e5_m_per_s": 4.72, "resistivity_times_mean_free_path_1e-16_ohm_m2": 28.0, "lowest_plasma_frequency_eV": 2.54, "highest_plasma_frequency_eV": 3.2, "resistivity_times_mean_free_path_along_best_axis_1e-16_ohm_m2": 22.7, "resistivity_times_mean_free_path_along_worst_axis_1e-16_ohm_m2": 43.1}, "ground_state": {"method": "r²SCAN", "program": "dft", "energy_above_hull_meV_per_atom": 31, "magnetic_order": "none"}, "notes_on_the_results": {"notes": ["The plasma frequency is 3.20 eV along a, 3.11 along c and 2.54 along b, with a root mean square of 2.97. On their own k-mesh, these sums have 0.35 states per eV and atom at the Fermi level.", "The resistivity times λ is 22.7 × 10⁻¹⁶ Ω m² along a, 25.2 along c and 43.1 along b, with a harmonic mean of 28.0."]}, "run_times": {"this_property": ["r²SCAN single point with band energies, 5 runs (16 atoms, 180 k-points): from 15 s (bands at 60 k-points) to 86 s (bands at 320 k-points) on 16 vCPUs (AMD EPYC), summing to 4.2 min.", "BoltzTraP2, band interpolation and Boltzmann transport, 3 runs (16 atoms, 6 bands): from 3 s (60 irreducible k-points) to 4 s (134 irreducible k-points) on 4 vCPUs (AMD EPYC), summing to 10 s.", "Together these used 68 vCPU-minutes."]}}